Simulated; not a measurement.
{"formula": "LiMgPO4", "space_group": "Pnma", "property": "the electronic and static permittivities, Born charges and optical vibrations at Γ", "method": {"name": "the dielectric response, starting from the crystal as relaxed in PBE0", "program": "our DFT code", "run_in": "PBE0", "as_run": ["Our DFT code calculated the response to a field and the vibrations at Γ by perturbation theory in PBE0, for the relaxed crystal. The force constants come from a coarser k-mesh than usual, and are corrected by the change that r²SCAN shows between the two."], "by_quantity": ["birefringence: PBE0, of the electrons alone, at long wavelengths; in size", "refractive index: PBE0, of the electrons alone, at long wavelengths"], "in_general": "Perturbation theory gives the electronic permittivity and, except in most magnets, the Born charges. Where it can't take the ground state's functional, another stands in. Harmonic vibrations give the ions' part. Against measurements, r²SCAN's electronic permittivity was typically 5% off (HSE06's 2%), at worst 31% high or 66% low, and the top frequency 3%. Across 120 crystals, r²SCAN's static permittivity was typically 4% off below 20, and 21% above. Our DFT code gives the electrons' response and force constants. A repeat uses VASP. Our own scripts take slopes where runs give only forces or Berry phases, impose symmetry and sum rules, find the modes, and apply Gonze and Lee's formulas."}, "notes": ["Our DFT code calculated the response to a field and the vibrations at Γ by perturbation theory in PBE0, for the relaxed crystal. The force constants come from a coarser k-mesh than usual, and are corrected by the change that r²SCAN shows between the two."], "structure": {"cell": {"a": 10.142, "b": 5.901, "c": 4.68}, "sites": [["Li", "4a", 0, 0, 0], ["Mg", "4c", 0.2222, 0.25, 0.4824], ["P", "4c", 0.4054, 0.25, 0.9169], ["O", "4c", 0.0469, 0.25, 0.6997], ["O", "4c", 0.3989, 0.25, 0.2416], ["O", "8d", 0.1657, 0.544, 0.2802]], "relaxed_in": "PBE0", "starting_structure": "a measured one from the Crystallography Open Database"}, "values": {"electronic_permittivity": 2.53, "static_permittivity": 7.5, "refractive_index": 1.591, "birefringence": 0.018, "lowest_optical_vibration_at_Γ_in_cm⁻¹": 117, "highest_vibration_at_Γ_without_the_longitudinal_shift_in_cm⁻¹": 1170, "highest_vibration_at_Γ_with_the_longitudinal_shift_in_cm⁻¹": 1208}, "notes_on_the_results": {"notes": ["Electronic permittivity ε∞, with the ions held: 2.51 along a, 2.52 along b and 2.57 along c, with a mean of 2.53. Well below the gap and above the vibrations, the mean gives a refractive index of 1.591, and the birefringence is 0.018.", "Born charges in e, as means over directions: Li +1.09 (principal values +0.80, +1.16 and +1.32), Mg +2.17, P +3.24, O1 −1.60 (principal values −2.17, −1.33 and −1.30), O2 −1.62 (principal values −2.37, −1.25 and −1.23), O3 −1.64 (principal values −2.22, −1.47 and −1.22).", "Static permittivity, with the ions free and the cell held: 7.36 along a, 7.65 along b and 7.54 along c, with a mean of 7.52. Of the 4.99 that the ions add to the mean, 0.58 comes from the vibration at 186 cm⁻¹ (kinetic energy 88% Li), 0.47 from that at 255 cm⁻¹ (64% Li and 27% O) and 0.40 from that at 377 cm⁻¹ (34% Li, 33% Mg and 32% O). The polar vibrations' mean frequency, weighted by what each adds and taken over inverse squares, is 294 cm⁻¹.", "Optical vibrations at Γ, without the longitudinal shift, run from 117 to 1170 cm⁻¹, and number 81. The lowest one's kinetic energy is 49% O, 27% P and 14% Li, and the highest one's 56% O and 42% P. With the field that a long polar wave brings, the highest frequency in any direction is 1208 cm⁻¹."]}, "run_times": {"this_calculation": ["Our DFT code, PBE0 DFPT Γ-point phonons with their ground state (28 atoms, 18 k-points): 17 min on 16 vCPUs (AMD EPYC).", "Our DFT code, r²SCAN DFPT Γ-point phonons with their ground state, 2 runs (28 atoms): 23 s (36 k-points) and 27 s (18 k-points) on 16 vCPUs (AMD EPYC).", "Our DFT code, PBE0 single point (28 atoms, 12 k-points): 28 s on 16 vCPUs (AMD EPYC).", "Our DFT code, PBE0 DFPT permittivity and Born charges with their ground state (28 atoms, 12 k-points): 4.6 min on 16 vCPUs (Intel Xeon).", "Together these used 6.0 vCPU-hours."]}}